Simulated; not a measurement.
{"formula": "Ba2Ni2Zn7", "space_group": "P-1", "property": "Bader charges", "method": {"name": "r²SCAN, with Bader's analysis of the density", "program": "our DFT code", "known_error": "In our tests on over 100 crystals, our DFT code's and VASP's mean charges of an element differed by 0.01 e in the median, and by about 0.3 e at most, in perchlorates, where our DFT code's match a calculation with all the electrons."}, "notes": ["Sites are numbered by element in the order of the structure's list, and are given only where an element's atoms differ by 0.05 e or more.", "A Bader charge is not an oxidation state: in a salt it's usually smaller, and in an alloy it also counts how the atoms share the space.", "Our own script averages the atoms' charges, and gives any maximum of the density on a bond between two like atoms of a non-metal or metalloid to those atoms.", "Electrons between the atoms, as in an electride, count as an atom's unless the density has a maximum there."], "structure": {"cell": {"a": 4.856, "b": 6.79, "c": 7.048, "alpha": 103.46, "beta": 92.44, "gamma": 90.34}, "sites": [["Ba", "2i", 0.496, 0.6748, 0.7941], ["Ni", "2i", 0.1152, 0.9714, 0.3363], ["Zn", "1a", 0, 0, 0], ["Zn", "2i", 0.0044, 0.3158, 0.5191], ["Zn", "2i", 0.0123, 0.6642, 0.12], ["Zn", "2i", 0.3966, 0.1131, 0.6536]], "relaxed_in": "r²SCAN", "starting_structure": "a calculated one from the Alexandria database"}, "values": {"mean_charges_e": {"Ba": 1.19, "Ni": -0.52, "Zn": -0.19}, "charges_of_unlike_sites_e": {"Zn1": -0.19, "Zn2": -0.23, "Zn3": -0.28, "Zn4": -0.06}, "mean_basin_volumes_Å3": {"Ba": 27.6, "Ni": 15.9, "Zn": 19.8}}, "ground_state": {"method": "r²SCAN", "program": "our DFT code", "energy_above_hull_meV_per_atom": 66, "magnetic_order": "none"}, "run_times": {"this_property": ["Our DFT code, r²SCAN single point with Bader charges (11 atoms, 400 k-points): 30 s on 16 vCPUs (AMD EPYC)."]}}